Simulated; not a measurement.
{"formula": "GdSb", "space_group": "Fm-3m", "property": "Mössbauer parameters", "of": {"nucleus": "121Sb"}, "method": {"name": "r²SCAN+rVV10", "program": "dft", "known_error": "In our tests its isomer shifts missed 16 measured ones by 0.5 mm/s on average, and its quadrupole couplings missed 83 measured ones of various elements, three of them Sb's, by 10% in the median."}, "notes": ["The parameters are for atoms at rest. Velocities are for the γ ray of 37.13 keV. The coupling is eQVzz, for the ground level's tabulated quadrupole moment Q of −543 mb (Stone, IAEA, INDC(NDS)-0833, 2021).", "The hyperfine field rests on the calculated magnetic order, leaves out its orbital and dipolar parts, and isn't given as a value. At Sb in Pd₂MnSb it was 15% too large (Phys. Rev. C 13, OSTI 7362589).", "The isomer shift is against InSb, from the density at the nucleus by a straight line that is fitted to the measured shifts of 16 sites. In our tests that line put InSb itself at +0.47 mm/s, and not at zero. How well it ranks similar crystals hasn't been tested.", "Spin–orbit coupling is left out, which can move the gradients at and beside Gd and Sb. In our tests it moved some heavy elements' by next to nothing, and Bi's in Bi₂Se₃ by over half.", "The gradients are those of the magnetic state, whose order, uneven filling of the orbitals or slight distortion can give a site a gradient or an asymmetry that the structure's symmetry forbids."], "caution": "The crystal's structure or ground state is in some doubt; see the notes after the results.", "values": {"sites": {"Sb": {"isomer_shift_mm_per_s": 1.33, "quadrupole_coupling_mm_per_s": 0.13, "Vzz_1e21_V_per_m2": -0.29, "asymmetry": 0, "Vzz_axis": "along ⟨111⟩", "contact_hyperfine_field_T": null}}}, "structure": {"cell": {"a": 6.236}, "sites": [["Gd", "4a", 0, 0, 0], ["Sb", "4b", 0.5, 0.5, 0.5]], "relaxed_in": "r²SCAN+rVV10", "starting_structure": "a measured one from the Crystallography Open Database"}, "ground_state": {"method": "r²SCAN+rVV10", "program": "dft", "energy_above_hull_meV_per_atom": 0, "magnetic_order": "antiferromagnetic"}, "notes_on_the_results": {"notes": ["At Sb the calculation gives a contact hyperfine field of zero.", "By Löwdin's projections, Sb's valence shell holds 1.53 s and 3.94 p electrons, of which the p orbital along the axis of Vzz holds 1.31 electrons, and the two across it 1.31 each on average. These counts move charge from anions to cations, so they compare only between sites with like neighbours, and to about 0.03 electron. In our tests an imbalance of under 0.2 electron followed the gradient poorly. In a few test crystals an s electron was worth about −19 mm/s of shift, and a p electron +1.", "The structure's symmetry would allow no gradient at Sb, but the magnetic order, or a distortion too slight to be shown, breaks that symmetry.", "The remaining notes are on the crystal's structure and ground state.", "r²SCAN+rVV10 can choose the wrong magnetic order in a metal."]}, "run_times": {"this_property": ["r²SCAN+rVV10 single point with electric field gradients, 2 runs (4 atoms, spin-polarised): 32 s (4,000 k-points) and 48 s (8,788 k-points) on 16 vCPUs (AMD EPYC).", "r²SCAN+rVV10 single point (4 atoms, 1,728 k-points, spin-polarised): 26 s on 16 vCPUs (AMD EPYC).", "Together these used 28 vCPU-minutes."]}}